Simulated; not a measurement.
{"formula": "Cu6TiNbTe8", "space_group": "P-4m2", "property": "optical response and colour of a metal", "method": {"name": "r²SCAN+rVV10", "program": "dft", "known_error": "In our tests on 21 metals, its reflectance near 633 nm missed the measured one by 4 percentage points in the median, but by 19 to 28 in copper, TiN and AuAl₂, and in an earlier test by 38 in VN."}, "notes": ["The spectrum is that of independent particles, without local fields or spin–orbit coupling. The free electrons' damping isn't calculated, but taken as 0.1 eV. The transitions between bands are smeared by 0.1 eV, and their lifetimes, which would smooth peaks and dips, are left out.", "A reflectance is a flat surface's at normal incidence, and the colour is that of its mirror reflection in daylight. They and ε are means over polarisations. The film is free-standing and has that mean ε, and the sunlight is AM1.5G. The sphere is far smaller than the wavelength, and a value for a range is a mean over photon energy. The dip is the lowest clear local minimum from 390 to 750 nm, and its place is only rough.", "r²SCAN+rVV10 puts the filled d bands of Cu too high, so any transitions from them begin too low, in a true metal by some tenths of an eV.", "The lowest plasmon is taken as the first energy at which ε₁ rises through zero with an ε₂ under 2, or under 5 if that zero is sharp. The strongest peak of energy loss can lie far higher. Over 8 eV ε₁ often grazes zero, so the plasmon can be many eV wide, and another zero could have counted. Its energy hasn't been tested against measurement."], "values": {"unscreened_plasma_energy_of_free_electrons_eV": 1.69, "polarisation_of_plasmon_and_onset": "none, as they are those of the mean ε", "lowest_plasmon_eV": 15.76, "interband_onset_eV": null, "reflectance_percent": {"450 nm": 34, "550 nm": 44, "633 nm": 40, "650 nm": 39}, "permittivity_at_633_nm": {"ε1": 17, "ε2": 8.1}, "dip_in_reflectance": {"wavelength_nm": 440, "reflectance_percent": 33}, "interband_ε2": {"0.5 eV": 2.6, "0.75 eV": 0.91, "1 eV": 0.93, "1.25 eV": 1.6, "1.5 eV": 1.4, "2 eV": 9.4, "3 eV": 9.5, "5 eV": 9.4}, "colour_CIELAB": {"L*": 71, "a*": -5, "b*": 9, "C*": 10}, "sunlight_absorbed_by_an_opaque_piece_percent": 66, "daylight_through_a_10_nm_film_percent": 30, "width_of_hyperbolic_range_eV": 0.0, "absorption_of_a_small_sphere_in_water_um2_per_um3": {"400 to 700 nm": 11, "700 to 1350 nm": 1.2}, "mean_interband_ε2_from_800_to_2500_nm": 1.3}, "structure": {"cell": {"a": 8.322, "c": 5.887}, "sites": [["Cu", "1a", 0, 0, 0], ["Cu", "1b", 0.5, 0.5, 0], ["Cu", "4i", 0.2508, 0.2508, 0.5], ["Ti", "1c", 0.5, 0.5, 0.5], ["Nb", "1d", 0, 0, 0.5], ["Te", "4j", 0.2604, 0, 0.2403], ["Te", "4k", 0.2411, 0.5, 0.2407]], "relaxed_in": "r²SCAN+rVV10", "starting_structure": "a guess, made by putting other elements into another crystal's structure, and relaxing or resizing it with learned potentials"}, "ground_state": {"method": "r²SCAN+rVV10", "program": "dft", "energy_above_hull_meV_per_atom": 8, "magnetic_order": "none"}, "notes_on_the_results": {"notes": ["The mean ε₁ first rises through zero at 0.62 eV, but with an ε₂ of 2.7 that is too damped to count as a plasmon. With such a loss a zero counts only if its width is under a fifth of its energy, and this one's width is 0.14 eV, which depends on the assumed damping. The lowest zero that is sharp, or has little loss, is the plasmon at 15.76 eV.", "Up to 8 eV, the mean ε₂ of the transitions between bands has local peaks of 15 at 2.3 eV, 12 at 3.3 eV and 9.7 at 5.1 eV. It is already over 1 at 0.3 eV, the lowest energy that is looked at, so no onset is given. But it falls under 1 higher up. Counting only energies below 5 eV, it stays there longest from 0.73 eV, and that stretch ends at 1.01 eV. A clear window, in which it stays under 1 just above the plasmon, is looked for only where the plasmon lies under 5 eV.", "Between 0.5 and 5 eV, a small sphere of it in water absorbs with its most prominent peak at 3.66 eV, where its cross-section for each volume is 44 μm² per μm³ and ε is 0.31 + 6.5i. The sphere's plasmon needs ε₁ near −3.5 and a small ε₂.", "From 6.69 eV to 6.91 eV, ε₁ is negative for one polarisation and positive for another, and that is the widest of several such stretches. But to count as hyperbolic it has to be larger in size than ε₂ in both, and no such range is 0.05 eV wide. Within that stretch it comes nearest at 6.78 eV, where ε is 0.09 + 6.8i across c and −0.10 + 6.8i along c.", "The remaining notes are on the crystal's structure and ground state.", "The ground state's Fermi level lies about 0.2 eV below a gap of about 1.1 eV, with 1 hole between them for every 16 atoms."]}, "run_times": {"this_property": ["r²SCAN+rVV10 single point with independent-particle optics (16 atoms, 144 k-points, 36-point k-mesh for the optics, 257 bands, k·p interpolation between the k-points): 4.5 min on 4 vCPUs (Intel Xeon)."]}}